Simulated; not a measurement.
{"formula": "CoBr2", "space_group": "P-3m1", "property": "the electronic and static permittivities, Born charges and optical vibrations at Γ", "method": {"name": "the dielectric response, starting from the crystal as relaxed in r²SCAN+D3", "program": "our DFT code", "run_in": "PBEsol+U", "as_run": ["Perturbation theory here doesn't take r²SCAN+D3 with spin, so the crystal was relaxed again in PBEsol+U, with a U of 3.32 eV on Co. Its cell is then 3.5% larger, and its gap on the k-mesh is 1.90 eV."], "in_general": "Perturbation theory gives the electronic permittivity and Born charges, without dispersion corrections. Where it can't take the ground state's functional, the crystal is relaxed in another. Harmonic vibrations give the ions' part. Against measurements, r²SCAN's electronic permittivity was typically 5% off (HSE06's 2%), at worst 31% high or 66% low, and the top frequency 3%. Across 120 crystals, r²SCAN's static permittivity was typically 4% off below 20, and 21% above. Our DFT code gives the electrons' response and force constants. A repeat uses VASP. Our own scripts take slopes where VASP gives only forces or Berry phases, impose symmetry and sum rules, find the modes, and apply Gonze and Lee's formulas.", "caveats": ["In our tests on other crystals, without a U, PBEsol's electronic permittivity was typically 10% above measurement, and more at narrow gaps."]}, "notes": ["Our DFT code calculated the response to a field and the vibrations at Γ by perturbation theory in PBEsol+U, for the relaxed crystal, in its magnetic order."], "caution": "Some of these results are doubtful; see the notes after them.", "values": {"electronic_permittivity": 4.51, "static_permittivity": 6.4, "refractive_index": 2.123, "birefringence": 0.346, "lowest_optical_vibration_at_Γ_in_cm⁻¹": 100, "highest_vibration_at_Γ_without_the_longitudinal_shift_in_cm⁻¹": 201, "highest_vibration_at_Γ_with_the_longitudinal_shift_in_cm⁻¹": 219}, "structure": {"cell": {"a": 3.723, "c": 6.087}, "sites": [["Co", "1a", 0, 0, 0], ["Br", "2d", "1/3", "2/3", 0.2341]], "relaxed_in": "r²SCAN+D3", "starting_structure": "a calculated one from the Materials Project"}, "notes_on_the_results": {"notes": ["Perturbation theory here doesn't take r²SCAN+D3 with spin, so the crystal was relaxed again in PBEsol+U, with a U of 3.32 eV on Co. Its cell is then 3.5% larger, and its gap on the k-mesh is 1.90 eV. In our tests on other crystals, without a U, PBEsol's electronic permittivity was typically 10% above measurement, and more at narrow gaps.", "Electronic permittivity ε∞, with the ions held: 4.98 in the plane of a and b and 3.56 along c, with a mean of 4.51. Well below the gap and above the vibrations, the mean gives a refractive index of 2.123, and the birefringence is 0.346, with the lower index for a field along c.", "Born charges in e, as means over directions: Co +1.90 (principal values +1.06, +2.32 and +2.32), Br −0.95 (principal values −1.16, −1.16 and −0.53).", "Static permittivity, with the ions free and the cell held: 7.54 in the plane of a and b and 3.98 along c, with a mean of 6.36. Of the 1.85 that the ions add to the mean, 1.71 comes from the vibration at 178 cm⁻¹ (kinetic energy 73% Co and 27% Br). The polar vibrations' mean frequency, weighted by what each adds and taken over inverse squares, is 180 cm⁻¹.", "Optical vibrations at Γ, without the longitudinal shift, in cm⁻¹: 100 (×2), 154, 178* (×2), 201*. Those marked * are infrared-active. The lowest one's kinetic energy is 100% Br, and the highest one's 73% Co and 27% Br. With the field that a long polar wave brings, the highest frequency in any direction is 219 cm⁻¹."], "on_the_method": {"caveats": ["D3's coefficients change steeply with this crystal's size, which may have given it a false cell, energy, modulus or magnetic order."]}}, "run_times": {"this_calculation": ["Our DFT code, PBEsol+U single point, 4 runs (6 atoms, spin-polarised): from 2 s (36 k-points, light settings) to 10 s (72 k-points) on 4 vCPUs (Intel Xeon), summing to 21 s.", "Our DFT code, PBEsol+U search for the lowest filling of the orbitals, 2 runs (6 atoms, 36 k-points, spin-polarised, light settings): 2 to 16 s each on 4 vCPUs (Intel Xeon).", "Our DFT code, PBEsol+U relaxation, 2 runs (6 atoms, spin-polarised): 20 s (300 k-points, 3 steps) and 28 s (72 k-points, 10 steps) on 4 vCPUs (Intel Xeon).", "Our DFT code, PBEsol+U single point with band energies, 2 runs (6 atoms, 300 k-points, spin-polarised): 14 s (bands at 17 k-points) and 33 s (bands at 62 k-points) on 4 vCPUs (Intel Xeon).", "Our DFT code, PBEsol+U DFPT Γ-point phonons, permittivity and Born charges with their ground state (6 atoms, 144 k-points, 192-point k-mesh for the field's response in a reduced basis, spin-polarised): 5.0 min on 16 vCPUs (Intel Xeon).", "Together these used 88 vCPU-minutes."]}}